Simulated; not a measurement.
{"material": "amorphous Zr₉₀Hf₁₀ oxynitride with 9% N", "family": "amorphous high-κ oxides", "design": {"base": "Zr", "second": "Hf", "second_percent": 10, "third": null, "third_percent": 0, "fourth": null, "fourth_percent": 0, "nitrogen": 9}, "nominal_atomic_percent": {"Hf": 3.43, "N": 5.91, "O": 59.77, "Zr": 30.89}, "method": "The learned potential PET-MAD-S 1.6 cooled 6 melts of about 100 atoms (starting temperature 3600 to 4200 K) at 78 to 93 K/ps, with its pressure corrected to DFT's, to 45% of their starting temperature, and then to 300 K in a few ps. r²SCAN+rVV10 then relaxed each glass's atoms and volume at 0 K. Springs kept the hot anions from pairing. So fast a quench leaves more disorder than a real glass has, and the composition may really crystallise or unmix. VASP then calculated the cells in r²SCAN+rVV10 at one k-point, without spin. A cell counts as relaxed if no force is over 0.15 eV/Å. A learned potential proposes how the ions follow a strain or a field, and directions in which it slides are pinned. That can leave one cell's modulus a fifth too high. The moduli are Voigt's averages, an upper bound. Neighbours are counted within 1.32 times the cation's usual distance to its three nearest anions, and their means are over the cations. The mean bond length averages each kind of bond's median. The formation energy is from the elements' crystals and molecules, whose runs had their own cutoff and k-meshes, with no correction. The electrons' responses are plain r²SCAN's. The spectrum is of independent electrons on a finer mesh, with the empty bands raised by HSE06's shift. Tauc's line is fitted where α is 30,000 to 200,000 per cm, and no gap is given where it ends well below the cells' lowest transitions. The index is at 633 nm, from ε∞ in a finite field, with that spectrum's dispersion.", "check_against_measurements": {"summary": "Against measurements on dense films and bulk glasses of oxides and oxynitrides, this method's mean error, and its root-mean-square error in a change, were: density 1% low and 5% (45 cases); Young's modulus 18% low and 21% (29 cases); index 1% high and 3% (34 cases); dielectric constant κ 3% low and 37% (76 cases); Tauc gap 13% low and 23% (31 cases, and 1 with no value). Over amorphous materials of all sorts, they were 1% high and 2% for 50 bond lengths, and 1% high and 13% for 53 coordination numbers. No formation energy or thermal conductivity was compared.", "properties": {"density": {"bar": "met", "least_change_taken_as_resolved": "12%"}, "Young's modulus": {"bar": "missed, with an error in a change of 21% (23% among films), against a bar of 11% and 64% for predicting no change", "least_change_taken_as_resolved": "26%"}, "refractive index": {"bar": "missed, with an error in a change of 4.1% among films, against a bar of 3.5% and 19% for predicting no change", "least_change_taken_as_resolved": "7%"}, "dielectric constant κ": {"bar": "missed, with an error in a change of 37% (45% among films), against a bar of 15% and 90% for predicting no change", "least_change_taken_as_resolved": "57%"}, "Tauc gap": {"bar": "missed, with an error in a change of 23%, against a bar of 9% and 39% for predicting no change", "least_change_taken_as_resolved": "26%"}, "mean bond length": {"bar": "missed, with an error in a change of 2.7% among films, against a bar of 2% and 22% for predicting no change", "least_change_taken_as_resolved": "4%"}, "mean coordination number": {"bar": "missed, with an error in a change of 13% (15% among films), against a bar of 10% and 69% for predicting no change", "least_change_taken_as_resolved": "17%"}}}, "known_limit": "In the comparison with measurements, five of nine films with much La or Zr had a calculated κ of 1.6 to 1.8 times the measured one, though two of LaLuO₃ had a third too little. So a rise in κ that comes from adding either may not be real.", "density_g_per_cm3": {"mean": 5.945, "standard_error": 0.053, "cells": 6}, "youngs_modulus_gpa": {"mean": 147.857, "standard_error": 5.683, "cells": 6}, "refractive_index": {"mean": 2.26, "standard_error": 0.008, "cells": 4}, "static_dielectric_constant": {"mean": 23.163, "standard_error": 0.504, "cells": 4}, "tauc_gap_ev": {"mean": 3.988, "standard_error": 0.095, "cells": 4}, "mean_coordination": {"mean": 6.42, "standard_error": 0.057, "cells": 6}, "mean_bond_length_angstrom": {"mean": 2.137, "standard_error": 0.003, "cells": 6}, "formation_energy_ev_per_atom": {"mean": -3.466, "standard_error": 0.009, "cells": 6}, "reuss_lower_bound_on_youngs_modulus_gpa": 137.12, "neighbours": {"Hf": {"N": {"number": 0.905, "median_distance_angstrom": 2.138}, "O": {"number": 5.476, "median_distance_angstrom": 2.102}}, "N": {"Hf": {"number": 0.528, "median_distance_angstrom": 2.138}, "Zr": {"number": 3.417, "median_distance_angstrom": 2.153}}, "O": {"Hf": {"number": 0.319, "median_distance_angstrom": 2.102}, "Zr": {"number": 2.978, "median_distance_angstrom": 2.139}}, "Zr": {"N": {"number": 0.661, "median_distance_angstrom": 2.153}, "O": {"number": 5.763, "median_distance_angstrom": 2.139}}}, "spectrum": {"note": "Near and below the gap it includes the defect states that so fast a quench leaves.", "photon_energy_ev": [3.0, 3.5, 4.0, 4.5, 5.0, 5.5, 6.0, 6.5, 7.0], "epsilon_2": [0.0, 0.001, 0.056, 0.308, 1.045, 1.916, 3.208, 4.544, 5.595]}, "notes_on_the_results": {"remarks": ["HSE06's highest filled and lowest empty levels at Γ, which may be a defect's, lie 3.73, 4.41, 3.99, 3.52 eV apart in the cells. It puts the six levels on each side of the gap 0.96 eV further apart, on average, than r²SCAN does.", "Tauc's line is fitted to the cells' mean r²SCAN spectrum of independent electrons, raised by that much, where α is 30,000 to 200,000 cm⁻¹. α first reaches 10,000 cm⁻¹ at 4.25 eV and 100,000 cm⁻¹ at 5.05 eV.", "The cells' own indices are 2.254, 2.265, 2.280, 2.243, and those cells' mean density is 5.895 g/cm³."]}, "run_times": ["melt and quench on the learned potential PET-MAD-S 1.6 (with VASP's single points, to correct its pressure), 6 runs (99 to 102 atoms): 6,177 to 6,622 s each on 4 vCPUs (AMD EPYC).", "r²SCAN+rVV10 relaxation in VASP, 6 runs (99 to 102 atoms): 284 to 1,037 s each on 16 vCPUs (AMD EPYC, Intel Xeon).", "r²SCAN response to a field in VASP, 4 runs (99 to 102 atoms): 997 to 2,695 s each on 16 vCPUs (AMD EPYC, Intel Xeon).", "r²SCAN+rVV10 force constants in VASP, 4 runs (99 to 102 atoms): 444 to 641 s each on 16 vCPUs (AMD EPYC, Intel Xeon).", "r²SCAN+rVV10 elastic constants in VASP, 6 runs (99 to 102 atoms): 710 to 1,204 s each on 16 vCPUs (AMD EPYC, Intel Xeon).", "HSE06 levels in VASP, 4 runs (99 to 102 atoms): 239 to 364 s each on 16 vCPUs (AMD EPYC, Intel Xeon).", "r²SCAN optical spectrum in VASP, 4 runs (99 to 102 atoms): 588 to 996 s each on 16 vCPUs (AMD EPYC)."]}